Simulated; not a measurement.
{"formula": "Ba3SrSn2", "space_group": "Ibam", "property": "orbital make-up of the electronic states", "method": {"name": "r²SCAN, with Löwdin's projections of the states", "program": "our DFT code", "known_error": "In our tests on 61 crystals, our DFT code and VASP agreed within 0.05 eV on a centre and 1 point on a share nine times in ten, but another choice of orbitals often changes a share by 10 to 60% of itself, and typically moves a centre by 0.1 eV, or by 0.3 for an early metal's d and 0.7 for a metal's p."}, "notes": ["Our DFT code projects the states on free atoms' orbitals, made orthogonal by Löwdin's method, and our own script averages over energy, so counts and shares are approximate.", "A shell's centre is the mean energy of the middle 80% of its filled states, over all its element's atoms, and its marks are the means around their 10% and 90% points. Its count includes its share of the bonds, so a formally empty shell has one too.", "Energies are from the valence-band top, and states are counted down to −17 eV. A shell may have gaps between its marks, so its centre is a mean and needn't be a level. Weight in a distant band can pull a mark far out, and the centre too.", "The shares of the highest filled and the lowest empty state are means over any states that are degenerate with them. Those within 0.3 eV can differ, since a flatter band nearby can outweigh that state.", "The rest of the states lies in shells that aren't named, such as most elements' outer s, or in no orbital, as between the atoms. Most metals' empty p shells aren't projected on, so their neighbours' counts and shares take in part of that weight.", "The empty d shells of Ba and Sr are projected on for the shares, and not for the counts.", "The d shells of Ba and Sr are wide enough to take in part of the neighbours' states, so their weight in the filled states can be too high.", "These states are calculated without spin–orbit coupling, which would split Ba 5p and Sn 5p, and could mix or swap the make-up of the band edges.", "The remaining notes are on the crystal's structure and ground state.", "The ground state's two gaps alone don't show whether spin–orbit coupling has inverted the bands."], "caution": "The crystal's structure or ground state is in some doubt; see the notes after the results.", "values": {"filled_shells": {"Ba 5p": {"electrons_per_atom": 6.0, "centre_eV": -14.46, "lower_mark_eV": -14.7, "upper_mark_eV": -14.1}, "Sn 5s": {"electrons_per_atom": 1.7, "centre_eV": -6.48, "lower_mark_eV": -6.7, "upper_mark_eV": -6.1}, "Sn 5p": {"electrons_per_atom": 4.4, "centre_eV": -1.08, "lower_mark_eV": -1.9, "upper_mark_eV": -0.6}}, "shares_within_0.3_eV_of_the_valence_band_top_percent": {"Sn 5p": 74, "Ba 5d": 18, "Sr 4d": 2, "the rest": 5}, "shares_within_0.3_eV_of_the_conduction_band_bottom_percent": {"Ba 5d": 57, "Sr 4d": 20, "Sn 5p": 7, "Sn 5s": 1, "the rest": 15}, "shares_of_the_highest_filled_state_percent": {"Sn 5p": 90, "Ba 5d": 3, "Sr 4d": 2, "the rest": 5}, "shares_of_the_lowest_empty_state_percent": {"Ba 5d": 90, "Sr 4d": 5, "the rest": 4}}, "structure": {"cell": {"a": 7.853, "b": 17.577, "c": 7.721}, "sites": [["Ba", "4a", 0, 0, 0.25], ["Ba", "8j", 0.2313, 0.3152, 0], ["Sr", "4b", 0.5, 0, 0.25], ["Sn", "8j", 0.2376, 0.6201, 0]], "relaxed_in": "r²SCAN", "starting_structure": "a calculated one from the Alexandria database"}, "ground_state": {"method": "r²SCAN", "program": "our DFT code", "energy_above_hull_meV_per_atom": 66, "magnetic_order": "none"}, "notes_on_the_results": {"notes": ["The highest energy at which Ba 5p holds most of the states is −13.81 eV, and the next band begins 6.80 eV above that.", "The remaining notes are on the crystal's structure and ground state.", "In r²SCAN, a gap as narrow as this crystal's is often half the real one, or less."]}, "run_times": {"this_property": ["Our DFT code, r²SCAN single point with density of states, 2 runs (12 atoms, 4×4×4 k-mesh, 8×8×8 k-mesh for the density of states): 44 s each on 16 vCPUs (AMD EPYC).", "Of these, the runs added for the analysis of the shells (methods run: r²SCAN) used 12 vCPU-minutes.", "Of these, the runs added for the analysis of the band edges (methods run: r²SCAN) used 12 vCPU-minutes.", "A calculation may also rest on runs that weren't added for it."]}}